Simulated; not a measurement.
{"formula": "Ce2YSc3P6", "space_group": "C2/m", "property": "relaxed structure and formation energy", "method": {"name": "r²SCAN", "program": "dft", "known_error": "On compounds other than oxides and halides in our tests, it missed measured formation enthalpies by 0.06 eV per atom and volumes by 1.6% on average. Its competing phases and elements may have used any of our builds. Put on one zero, their energies agreed within 0.13 meV per atom in nine of ten, but about one magnetic run in fifty ended in another state."}, "notes": ["A learned potential took the relaxation's first steps, and DFT finished it. No distortion of lower symmetry was looked for, except any that an order of spins or orbitals brings, so the crystal may be unstable against one.", "The hull is built from a list of measured and predicted phases of these elements, in the same method. Most of those were relaxed by a learned potential and then loosely by DFT, which in a few left the potential's cell as it was.", "In our tests the cohesive energies of 22 transition metals missed by 0.4 eV per atom on average, and a compound carries its elements' errors in proportion.", "The states at the Fermi level are averaged over about 0.1 eV.", "A label such as Sc1 counts that element's sites, in the structure's order.", "Our list of phases has no other structure of this formula, so none was compared.", "r²SCAN leaves the 4f electron of trivalent Ce at the Fermi level, which can make an insulator a metal. A partly filled 4f shell has several states in r²SCAN, and a calculation can end in one that is up to 0.1 eV per atom above the lowest.", "r²SCAN can give a metal moments that are too large, or that the real one lacks, and can choose the wrong order.", "The moment on Ce is the spin alone, without the orbital moment, which opposes the spin and is usually larger."], "caution": "Some of these results are doubtful; see the notes after them.", "structure": {"cell": {"a": 6.836, "b": 11.839, "c": 6.806, "beta": 109.57}, "sites": [["Ce", "4g", 0, 0.3334, 0], ["Y", "2a", 0, 0, 0], ["Sc", "2d", 0, 0.5, 0.5], ["Sc", "4h", 0, 0.1672, 0.5], ["P", "4i", 0.24, 0, 0.7297], ["P", "8j", 0.2452, 0.335, 0.7307]], "relaxed_in": "r²SCAN", "before_relaxation": {"source": "a calculated one from the Alexandria database", "space_group": "C2/m", "cell": {"a": 6.79, "b": 11.759, "c": 6.734, "beta": 109.63}, "sites": [["Ce", "4g", 0, 0.3334, 0], ["Y", "2a", 0, 0, 0], ["Sc", "2d", 0, 0.5, 0.5], ["Sc", "4h", 0, 0.1667, 0.5], ["P", "4i", 0.2434, 0, 0.7316], ["P", "8j", 0.2447, 0.3335, 0.7333]]}}, "values": {"formation_energy_eV_per_atom": -1.714, "energy_above_hull_meV_per_atom": 33, "cohesive_energy_eV_per_atom": 5.42, "band_gap_eV": 0.0, "states_at_fermi_level_per_eV_per_atom": 0.67, "unenhanced_sommerfeld_coefficient_mJ_per_K2_per_mol_of_atoms": 1.58, "density_g_per_cm3": 4.41, "volume_Å3_per_atom": 21.62, "magnetic_order": "ferromagnetic", "kind_of_order_is_decided_in_this_method": false, "net_moment_μB_per_formula_unit": 1.49, "dimensions_of_bonding": 3, "is_polar": false, "nearest_neighbours_Å": {"Sc–P": 2.71, "Y–P": 2.84, "Ce–P": 2.87}, "neighbours": {"Ce": "6 P at 2.87 Å, 6 Sc at 3.93 Å, 3 Ce at 3.95 Å and 3 Y at 3.95 Å [CeP₆ octahedron]", "Y": "6 P (4 at 2.84 and 2 at 2.85 Å) [YP₆ octahedron, angles 87 to 93°]", "Sc1": "6 P (4 at 2.71 and 2 at 2.73 Å) [ScP₆ octahedron, angles 86 to 94°]", "Sc2": "6 P (4 at 2.71 and 2 at 2.73 Å) [ScP₆ octahedron, angles 86 to 94°]", "P1": "3 Sc (2 at 2.71 and 1 at 2.73 Å), 1 Y at 2.85 Å and 2 Ce at 2.87 Å", "P2": "3 Sc (2 at 2.71 and 1 at 2.73 Å), 1 Y at 2.84 Å and 2 Ce at 2.87 Å"}, "shortest_distances_of_other_pairs_Å": {"Y–Sc": 3.93, "Sc–Sc": 3.94}, "lowest_mixture_of_other_formulas": [{"formula": "ScP", "space_group": "Fm-3m", "share_of_atoms": 0.5, "formation_energy_eV_per_atom": -1.693, "structure_is_from": "the Materials Project"}, {"formula": "CeP", "space_group": "Fm-3m", "share_of_atoms": 0.333, "formation_energy_eV_per_atom": -1.767, "structure_is_from": "the Materials Project"}, {"formula": "YP", "space_group": "Fm-3m", "share_of_atoms": 0.167, "formation_energy_eV_per_atom": -1.872, "structure_is_from": "the Materials Project"}], "energy_above_that_mixture_meV_per_atom": 33}, "notes_on_the_results": {"notes": ["Through its 6 P, Ce shares edges with 3 Ce, 3 Y and 6 Sc, and corners with 6 Sc. Through its 6 P, Y shares edges with 6 Ce and 6 Sc, and corners with 6 Sc. Through its 6 P, each Sc shares edges with 4 Ce, 2 Y and 6 Sc, and corners with 4 Ce and 2 Y.", "The formation energy is relative to fcc Ce, hcp Y (ferromagnetic in r²SCAN, unlike the real metal; the moments lower that metal by about 40 meV per Y atom), hcp Sc (ferromagnetic in r²SCAN, unlike the real metal; the moments lower that metal by about 40 meV per Sc atom) and black P (measured enthalpies usually start from red P or else from white P, which lies higher).", "The magnetic order is undecided, since the lowest states are too close to rank with confidence."]}, "run_times": {"relaxation_and_ground_state": ["The learned potential PET-MAD, first guess at the structure, which DFT may not use (12 atoms): 31 s on 4 vCPUs (AMD EPYC).", "r²SCAN single point (12 atoms, 36 k-points, spin-polarised): 10 s on 4 vCPUs (AMD EPYC).", "r²SCAN single point, 18 runs: from 4 s (12 atoms, 192 k-points, light settings) to 38 s (24 atoms, 225 k-points, spin-polarised) on 16 vCPUs (AMD EPYC), summing to 5.0 min.", "r²SCAN relaxation (12 atoms, 180 k-points, spin-polarised, 4 steps): 17 s on 16 vCPUs (AMD EPYC).", "r²SCAN single point with band energies (12 atoms, 450 k-points, bands at 282 k-points, spin-polarised): 30 s on 16 vCPUs (AMD EPYC).", "Together these used 94 vCPU-minutes."]}}